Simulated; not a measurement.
{"material": "TaSi₂ on Cd₂SeTe(110)", "family": "semiconductors under one contact", "design": {"semiconductor": "Cd2SeTe", "face": "(110)", "contact": "TaSi2"}, "name": "TaSi₂ on Cd₂SeTe(110)", "semiconductor": "Cd2SeTe", "semiconductor_face": "(110)", "contact": "TaSi2", "contact_structure": "CrSi₂ type", "contact_space_group": "P6_222", "spin": "none, so any magnetic order is left out", "terminating_element": null, "segregated_element": null, "method": "Periodic cells of alternating semiconductor and contact, each with two interfaces and its own orientation of the contact, which takes the strain. The learned potential PET-MAD chose each cell's endings and arrangement. Our DFT code then relaxed all but the semiconductor's middle in r²SCAN (PAW, 480 eV). A barrier joins r²SCAN's Fermi level to the bulk's HSE06 band edges through the electrostatic potential in that middle, with spin–orbit coupling in the valence edge. It and the interface energy are means of the cell's two interfaces. The interface energy is against the bulk semiconductor and the strained contact, whose strain energy is the learned potential's, at the chemical potentials given, which are in the middle of any range that is left free, and against the pure element for any added atoms. That with no reservoir has each cell at the potentials that favour it least, of those that the two crystals allow with the difference between the two mixed elements held as given. A relaxation has settled once its forces are under 0.12 eV/Å and the next step promises under 0.03 eV, or once they are under 0.35 eV/Å and two steps have gained under 0.03 eV.", "check_against_measurements": {"summary": "The calculated electron barriers were compared with 84 published values, for cleanly laid metals and a few silicides on 16 semiconductors, and their difference between two semiconductors under one contact was 0.42 eV off (root mean square), or 0.38 eV without two partly finished cases. Diamond, SiC, GaN and ZnO were then set aside, as their barriers had been 0.6 to 1.2 eV off in separate checks of changing the contact, and on the other eleven it was 0.30 eV off, against 0.58 eV for predicting none, with barriers that were 0.16 eV too low on average, and nearly 0.4 eV on ZnS, ZnTe and CdTe. The difference between two contacts on one III–V crystal was worse than predicting none, and so was that between two nitrides or other such compounds on Si or Ge. On Ge, counting a later comparison, six of the seven contacts that were calculated under 0.35 eV measure 0.49 to 0.60. The ordered alloys, InAs, GaSb, AlSb, AlP, BP, BAs, BeTe, CdSe, the polar faces of CdS, compound contacts on any of these but Si and Ge, hole barriers, interface energies and the effect of changing the face are unchecked.", "properties": {"electron barrier": {"bar": "missed, with an error in a change of 0.42 eV, against a bar of 0.40 and 1.50 for predicting no change, once two partly finished cases are counted", "least_change_taken_as_resolved": "0.45 eV"}}, "failed": {"a barrier's change between two contacts on one III–V crystal": "an error in a change of 0.22 eV, against a bar of 0.40 and 0.17 for predicting no change", "a barrier's change between two nitrides or other such compounds on Si or Ge": "an error in a change of 0.36 eV, against a bar of 0.40 and 0.26 for predicting no change"}}, "notes": ["with one cell, the barrier is that of the arrangement found, and another search could give a different one", "every interface is clean and at 0 K; the search lets the outer 3 to 4 Å of each crystal mix, which for a reactive metal can take up most or all of the contact, as that may be only 11 Å thick", "the search is short and can miss the lowest arrangement, and the barriers have no image lowering or band bending", "the k-mesh is shifted to leave out the zone's centre, so states at a band's very edge aren't sampled; a negative barrier means that the Fermi level lies in the band, and its size is rough", "VASP supplied the band edges' small steps from the k-mesh to the true extrema, and the spin–orbit shift", "the two mixed elements' chemical potentials differ as the energies of formation of CdSe and CdTe do, or as nearly as the contact allows", "Cd₂SeTe is an ordered crystal, which stands for the alloy with equal parts", "a parent compound's calculated gap is 0.2 to 0.4 eV too narrow, so this crystal's is probably narrower than the real alloy's"], "caution": "Some of these results are doubtful; see the notes after them.", "electron_barrier_eV": 0.29, "hole_barrier_eV": 0.8, "hse06_band_gap_eV": 1.1, "interface_energy_J_per_m2": 1.4, "interface_energy_with_no_reservoir_J_per_m2": 2.15, "values_are": "means over the cells", "cells_without_a_result": 0, "barrier_standard_error_eV": 0.14, "barrier_standard_error_is": "from the 0.14 eV by which such a contact's cells usually scatter", "chemical_potentials_against_the_elements_eV": {"Cd": -0.55, "Se": -0.95, "Te": -0.55, "Ta": -0.69, "Si": -0.35}, "cells": [{"contact_face": "(10-10)", "contact_strains_percent": [-3.5, -5.8], "area_angstrom2": 56.9, "formula": "Cd23Se14Si38Ta22Te15", "electron_barrier_eV": 0.29, "hole_barrier_eV": 0.8, "interface_energy_J_per_m2": 1.4, "rough_electron_barriers_at_the_semiconductors_upper_and_lower_faces_from_the_field_in_its_middle_eV": [0.22, 0.36], "k_mesh": [4, 4, 1], "largest_force_eV_per_angstrom": 0.036, "relaxation_settled": true, "thickest_mixed_layer_angstrom": 0.0, "contact_atoms": 60, "contact_atoms_over_3.6_angstrom_from_the_semiconductors": 39, "structure_from_the_learned_potential": {"lattice_angstrom": [[4.501, 6.324, 0.0], [-4.501, 6.324, 0.0], [0.157, 0.778, 44.448]], "species": ["Ta", "Ta", "Si", "Si", "Si", "Si", "Si", "Si", "Ta", "Ta", "Ta", "Ta", "Si", "Si", "Se", "Se", "Te", "Te", "Se", "Se", "Cd", "Cd", "Te", "Te", "Cd", "Cd", "Se", "Cd", "Se", "Cd", "Cd", "Te", "Cd", "Te", "Se", "Cd", "Se", "Cd", "Cd", "Te", "Cd", "Te", "Se", "Cd", "Se", "Cd", "Cd", "Te", "Cd", "Te", "Se", "Cd", "Se", "Cd", "Cd", "Cd", "Te", "Te", "Se", "Cd", "Cd", "Se", "Te", "Te", "Cd", "Te", "Ta", "Ta", "Ta", "Ta", "Si", "Si", "Si", "Si", "Si", "Si", "Ta", "Ta", "Si", "Si", "Si", "Si", "Si", "Si", "Ta", "Ta", "Ta", "Ta", "Si", "Si", "Si", "Si", "Si", "Si", "Ta", "Ta", "Si", "Si", "Si", "Si", "Si", "Si", "Ta", "Ta", "Ta", "Ta", "Si", "Si", "Si", "Si", "Si", "Si"], "cartesian_positions_angstrom": [[-3.447, 5.112, -18.27], [1.054, 5.112, -18.27], [-0.115, 7.225, -17.627], [-0.115, 0.9, -17.627], [2.222, 9.33, -17.599], [-2.279, 9.33, -17.599], [-1.201, 5.107, -16.987], [3.299, 5.107, -16.987], [-2.317, 7.293, -16.133], [2.184, 7.293, -16.133], [-0.06, 9.244, -16.13], [-0.06, 2.92, -16.13], [-3.508, 5.15, -15.484], [0.992, 5.15, -15.484], [-0.206, 0.686, -14.455], [-0.206, 7.01, -14.455], [-2.182, 9.538, -14.231], [-2.182, 3.214, -14.231], [-0.003, 4.891, -11.287], [-0.003, 11.215, -11.287], [-2.257, 3.621, -10.887], [2.244, 3.621, -10.887], [2.252, 7.897, -9.013], [-2.249, 7.897, -9.013], [0.004, 6.202, -8.999], [0.004, 12.526, -8.999], [-0.001, 11.065, -6.74], [2.25, 3.259, -6.755], [-0.001, 4.74, -6.741], [-2.251, 3.259, -6.755], [0.0, 12.537, -4.5], [-2.25, 7.905, -4.5], [0.0, 6.213, -4.5], [2.25, 7.905, -4.5], [0.0, 11.068, -2.25], [2.25, 3.273, -2.25], [0.0, 4.744, -2.25], [-2.25, 3.273, -2.25], [0.0, 12.537, 0.0], [-2.25, 7.905, 0.0], [0.0, 6.213, 0.0], [2.25, 7.905, 0.0], [0.0, 11.068, 2.25], [2.25, 3.273, 2.25], [0.0, 4.744, 2.25], [-2.25, 3.273, 2.25], [0.0, 12.537, 4.5], [-2.25, 7.905, 4.5], [0.0, 6.213, 4.5], [2.25, 7.905, 4.5], [-0.011, 11.092, 6.79], [2.275, 3.24, 6.766], [0.009, 4.687, 6.683], [-2.274, 3.257, 6.756], [0.041, 6.167, 8.874], [-0.035, 12.618, 9.017], [-2.212, 7.863, 9.017], [2.212, 7.957, 9.057], [0.068, 4.812, 11.13], [2.222, 3.3, 11.176], [-2.188, 3.473, 11.19], [-0.034, 11.136, 11.339], [2.285, 8.236, 13.654], [-2.245, 8.147, 13.711], [3.946, 5.556, 13.83], [0.059, 5.232, 14.302], [0.079, 7.999, 15.639], [0.074, 1.769, 15.709], [2.256, 3.78, 15.753], [-2.091, 3.75, 15.771], [3.479, 5.912, 16.474], [-1.034, 5.915, 16.625], [0.069, 10.134, 16.975], [-2.154, 8.008, 17.099], [2.345, 7.99, 17.106], [0.066, 3.799, 17.179], [-3.295, 5.891, 17.845], [1.217, 5.906, 17.887], [0.029, 8.052, 18.4], [0.034, 1.693, 18.437], [2.41, 3.78, 18.438], [-2.126, 3.771, 18.451], [-1.041, 5.899, 19.165], [3.472, 5.894, 19.134], [0.09, 3.755, 19.913], [0.093, 10.081, 19.904], [2.329, 8.028, 19.9], [-2.169, 8.039, 19.898], [1.214, 5.893, 20.662], [-3.288, 5.897, 20.655], [-2.204, 3.782, 21.348], [2.3, 3.784, 21.35], [0.124, 1.675, 21.344], [0.122, 8.0, 21.342], [-1.04, 5.892, 22.001], [3.462, 5.892, 21.997], [2.296, 8.006, 22.65], [-2.204, 8.007, 22.649], [0.126, 3.78, 22.654], [0.128, 10.104, 22.649], [-3.29, 5.893, 23.333], [1.211, 5.893, 23.335], [-2.164, 3.759, 24.098], [2.338, 3.759, 24.098], [0.086, 8.025, 24.095], [0.086, 1.7, 24.095], [-1.037, 5.893, 24.877], [3.464, 5.892, 24.877], [0.044, 10.106, 25.542], [0.044, 3.782, 25.543], [2.38, 8.002, 25.544], [-2.121, 8.003, 25.544]]}, "structure_relaxed_in_r2scan": {"lattice_angstrom": [[4.501, 6.324, 0.0], [-4.501, 6.324, 0.0], [0.153, 0.781, 44.542]], "species": ["Ta", "Ta", "Si", "Si", "Si", "Si", "Si", "Si", "Ta", "Ta", "Ta", "Ta", "Si", "Si", "Se", "Se", "Te", "Te", "Se", "Se", "Cd", "Cd", "Te", "Te", "Cd", "Cd", "Se", "Cd", "Se", "Cd", "Cd", "Te", "Cd", "Te", "Se", "Cd", "Se", "Cd", "Cd", "Te", "Cd", "Te", "Se", "Cd", "Se", "Cd", "Cd", "Te", "Cd", "Te", "Se", "Cd", "Se", "Cd", "Cd", "Cd", "Te", "Te", "Se", "Cd", "Cd", "Se", "Te", "Te", "Cd", "Te", "Ta", "Ta", "Ta", "Ta", "Si", "Si", "Si", "Si", "Si", "Si", "Ta", "Ta", "Si", "Si", "Si", "Si", "Si", "Si", "Ta", "Ta", "Ta", "Ta", "Si", "Si", "Si", "Si", "Si", "Si", "Ta", "Ta", "Si", "Si", "Si", "Si", "Si", "Si", "Ta", "Ta", "Ta", "Ta", "Si", "Si", "Si", "Si", "Si", "Si"], "cartesian_positions_angstrom": [[-3.446, 5.113, -18.324], [1.054, 5.112, -18.324], [-0.132, 7.222, -17.636], [-0.132, 0.898, -17.637], [2.236, 9.328, -17.605], [-2.265, 9.328, -17.604], [-1.206, 5.104, -16.996], [3.296, 5.105, -16.996], [-2.33, 7.304, -16.15], [2.172, 7.304, -16.15], [-0.053, 9.224, -16.125], [-0.054, 2.9, -16.125], [-3.505, 5.149, -15.554], [0.992, 5.149, -15.56], [-0.218, 0.639, -14.471], [-0.214, 6.964, -14.47], [-2.181, 9.597, -14.22], [-2.178, 3.269, -14.22], [-0.006, 4.903, -11.269], [-0.005, 11.227, -11.269], [-2.258, 3.649, -10.858], [2.242, 3.651, -10.856], [2.248, 7.9, -9.006], [-2.252, 7.901, -9.006], [-0.002, 6.196, -8.979], [-0.002, 12.52, -8.979], [-0.001, 11.064, -6.729], [2.249, 3.266, -6.751], [-0.001, 4.74, -6.73], [-2.251, 3.266, -6.751], [0.0, 12.537, -4.5], [-2.25, 7.905, -4.5], [0.0, 6.213, -4.5], [2.25, 7.905, -4.5], [0.0, 11.068, -2.25], [2.25, 3.273, -2.25], [0.0, 4.744, -2.25], [-2.25, 3.273, -2.25], [0.0, 12.537, 0.0], [-2.25, 7.905, 0.0], [0.0, 6.213, 0.0], [2.25, 7.905, 0.0], [0.0, 11.068, 2.25], [2.25, 3.273, 2.25], [0.0, 4.744, 2.25], [-2.25, 3.273, 2.25], [0.0, 12.537, 4.5], [-2.25, 7.905, 4.5], [0.0, 6.213, 4.5], [2.25, 7.905, 4.5], [-0.009, 11.085, 6.77], [2.272, 3.251, 6.757], [0.009, 4.685, 6.661], [-2.271, 3.27, 6.746], [0.035, 6.17, 8.841], [-0.037, 12.601, 8.988], [-2.219, 7.859, 8.988], [2.216, 7.949, 9.022], [0.069, 4.816, 11.078], [2.211, 3.299, 11.156], [-2.173, 3.473, 11.149], [-0.029, 11.111, 11.264], [2.275, 8.263, 13.623], [-2.215, 8.132, 13.675], [4.137, 5.623, 13.771], [0.07, 5.268, 14.28], [0.112, 7.988, 15.658], [0.119, 1.743, 15.697], [2.234, 3.743, 15.731], [-2.134, 3.731, 15.736], [3.464, 5.892, 16.468], [-1.074, 5.901, 16.603], [0.049, 10.124, 16.963], [-2.123, 7.99, 17.092], [2.377, 7.976, 17.086], [0.032, 3.786, 17.139], [-3.307, 5.899, 17.863], [1.203, 5.906, 17.857], [0.033, 8.065, 18.414], [0.026, 1.704, 18.452], [2.401, 3.758, 18.438], [-2.128, 3.756, 18.446], [-1.044, 5.893, 19.174], [3.452, 5.892, 19.14], [0.102, 3.764, 19.93], [0.101, 10.097, 19.921], [2.307, 8.019, 19.918], [-2.186, 8.027, 19.923], [1.207, 5.895, 20.713], [-3.294, 5.9, 20.71], [-2.205, 3.776, 21.383], [2.298, 3.778, 21.384], [0.117, 1.682, 21.384], [0.115, 8.014, 21.378], [-1.045, 5.896, 22.054], [3.456, 5.896, 22.054], [2.285, 8.02, 22.691], [-2.214, 8.022, 22.691], [0.127, 3.771, 22.692], [0.127, 10.096, 22.689], [-3.295, 5.896, 23.38], [1.205, 5.897, 23.382], [-2.166, 3.767, 24.162], [2.335, 3.768, 24.162], [0.079, 8.025, 24.163], [0.078, 1.7, 24.164], [-1.045, 5.896, 24.913], [3.456, 5.897, 24.912], [0.046, 10.094, 25.632], [0.046, 3.77, 25.633], [2.365, 8.022, 25.634], [-2.135, 8.023, 25.634]]}}], "notes_on_the_results": {"notes": ["in cell 1 the two interfaces together are rich in the semiconductor's anions, as the search could choose among a face's endings and add atoms; a real contact with fewer to draw on could have another barrier", "the search could add or remove atoms at the chemical potentials given, as if from a reservoir, and the interface energy includes what that gained; had the two crystals been their only source, with pure elements left over or the alloy's proportions shifted, the same cells would give 2.15 J/m², or less if those elements reacted in turn"]}, "run_times": ["structure search with the learned potential PET-MAD, 2 runs (112 to 170 atoms): 1,100 to 1,427 s each on 16 vCPUs (AMD EPYC).", "r²SCAN relaxation in our DFT code (112 atoms): 182 s on 16 vCPUs (AMD EPYC).", "r²SCAN single point in our DFT code (112 atoms): 858 s on 16 vCPUs (AMD EPYC)."]}